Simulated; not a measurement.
{"formula": "NiPd2", "space_group": "Pnma", "property": "magnetocrystalline anisotropy and orbital moments", "method": {"name": "r²SCAN with spin–orbit coupling, in the projected form, by second variation, summed by tetrahedra, without the spins' canting", "program": "dft", "known_error": "On 20 ferromagnetic metals in our tests, given their measured structures and orders, it had the measured easy direction for 16 and the anisotropy constant within a factor of two for 10, but another order can reverse its sign. r²SCAN has no unique form for spins that can tilt. On 60 random magnets with small cells, in the DFT code but with smearing, older PAW data and coarser k-meshes, the spin–orbit part in its multicollinear form, which we trust less, differed from the projected form's by a median of 21%, and had the other sign for 6."}, "notes": ["The anisotropy field is 2K/M, the magnetic hardness is √(K/μ₀M²), and the bound on the energy product is for a coercivity as large as that field.", "The anisotropy is for 0 K, and includes the dipolar energy. We haven't tested the orbital moments against measurements.", "An element's sites are numbered as they come in the structure.", "The remaining notes are on the crystal's structure and ground state.", "r²SCAN can give a metal moments that are too large, or that the real one lacks, and can choose the wrong order."], "caution": "The crystal's structure or ground state is in some doubt; see the notes after the results.", "structure": {"cell": {"a": 5.379, "b": 3.871, "c": 7.941}, "sites": [["Ni", "4c", 0.1391, 0.25, 0.0892], ["Pd", "4c", 0.0953, 0.25, 0.7647], ["Pd", "4c", 0.1422, 0.25, 0.4217]], "relaxed_in": "r²SCAN", "starting_structure": "a calculated one from the Alexandria database"}, "values": {"anisotropy_constant_MJ_per_m3": 0.38, "anisotropy_energy_meV_per_magnetic_atom": 0.097, "easy_axis": "b", "hard_axis": "a", "direction_is_clear_of_the_k_point_error": true, "anisotropy_field_T": 2.0, "magnetic_hardness_parameter": 1.48, "bound_on_the_energy_product_kJ_per_m3": 43, "spin_magnetisation_T": 0.46, "orbital_moments_μB": {"spins along b": {"Ni": 0.077, "Pd1": 0.028, "Pd2": 0.028}, "spins along c": {"Ni": 0.072, "Pd1": 0.025, "Pd2": 0.028}}}, "ground_state": {"method": "r²SCAN", "program": "dft", "energy_above_hull_meV_per_atom": 27, "magnetic_order": "ferromagnetic"}, "notes_on_the_results": {"notes": ["Spin–orbit coupling is added to the collinear state by second variation. In r²SCAN the spin moments within atomic spheres are Ni 1.17, Pd1 0.29, Pd2 0.29 μB.", "The easiest direction is b. Spins along c cost 0.097 meV per magnetic atom more, and along a, the hardest, 0.160. The barrier between the first two is K = 0.377 MJ/m³, to within about 0.047 from the k-points and how they are summed.", "In meV per magnetic atom, the energy along c less that along b is made of +0.091 from spin–orbit coupling in second variation with smearing, +0.005 from removing the smearing and +0.001 from the dipolar fields between the atoms (without a sample's shape). Half the change in each element's spin–orbit energy is Ni +0.037, Pd +0.048. That splits what two elements cause together equally between them, and would add up to the first part if second order were exact.", "Orbital moments are means over a site's atoms, projected on orthogonalised (Löwdin) atomic orbitals, in second variation, and positive where parallel to the atom's spin.", "The dipolar part is summed over the spin density of the run without spin–orbit coupling. It leaves out each atom's field on itself, taking an atom to be all the points that lie nearest to it.", "In its projected form, r²SCAN sees the spin density only along the direction that is being tested, so a tilt of the spins away from that direction has no exchange field. Symmetry lets the spins cant when they lie along some of these directions. The projected form leaves out the energy of that canting, which can exceed the whole anisotropy, and reverse its sign.", "The finest k-mesh has 2,048 points. The directions' energies are summed on it by tetrahedra, which have no smearing but converge more slowly with the k-mesh. The density, the spin and orbital moments and the elements' shares have a Gaussian smearing of 0.1 eV. The PAW data and the cutoff, of 528 eV, are the defaults of the DFT code.", "The remaining notes are on the crystal's structure and ground state.", "Another structure of this formula, one from Alexandria in space group I4/mmm, lies 23 meV per atom below the crystal."]}, "run_times": {"this_property": ["r²SCAN single point (12 atoms, 256 k-points, spin-polarised): 36 s on 8 vCPUs (Intel Xeon).", "NumPy and SciPy, dipolar sum over the spin density: 6 s on 8 vCPUs (Intel Xeon).", "r²SCAN single point with force-theorem magnetic anisotropy, continued from the converged state (12 atoms, 256 k-points, 2,048-point k-mesh for the non-self-consistent bands, spin-polarised): 4.6 min on 8 vCPUs (Intel Xeon).", "Together these used 42 vCPU-minutes."]}}